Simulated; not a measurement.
{"material": "amorphous SiO₂/largely crystalline HfO₂ with an oxide layer of In, at 3.6×10¹⁴ cations/cm²", "family": "thinner and thicker dipole layers between amorphous silica and largely crystalline hafnia", "design": {"dopant": "In", "codopant": null, "share": 50, "cations": 4}, "added_cations_1e14_per_cm2": {"In": 3.63}, "method": "Learned potentials made this structure. NEP89 quenched the two films, and PET-MAD relaxed them, and then, with every mass set to 25 u, melted the middle of the stack at 5000 K, held it at 3200 K for 4.5 ps, cooled it to 1400 K in 9 ps and then to 100 K, and relaxed it. r²SCAN at 500 eV (PAW, Γ point, dipole correction) then relaxed it for up to 12 steps, towards 0.12 eV/Å. Atoms tagged 0 stayed where the potentials put them, and those tagged 2 moved as one body. The undoped stacks' and crystalline oxides' values were calculated beforehand in the DFT code, with the same PAW files. A threshold shift is the vacuum step of a blank, which is the same stack with a layer of HfO₂, less this stack's. The blank's layer has as many cations as this one. What HSE06 adds to the blank is taken from a blank with eight. No cell was tested for whether bonds still join the silica to the hafnia.", "check_against_measurements": "At this dose the method failed its check. With La, Al and Y, mean shifts from the blank were 0.165 V off, where predicting no shift gives 0.166, though the three came out in the measured order. From the stack with no layer, which wasn't the check's zero, they were 0.05 V off. The measured values were interpolated or scaled from other doses, and the other elements and quantities are unchecked at this one. No measured shift was compared for In.", "limits": "There is no silicon channel, gate metal or fixed charge, and the layer was put at the interface by hand. The potentials have no explicit long-range electrostatics. PET-MAD's energies favour large dipoles more than r²SCAN's do, so it probably exaggerates differences between layers. The slab's free faces can set its gap. The melt's height is fixed by an assumed volume for each oxide, which the added thickness mostly repeats.", "note": "This is one small glass. Its step scatters from glass to glass by 0.6 to 1.2 V, depending on the layer, so only the mean of many is a prediction. A state's shares are as the DFT code divides it among the atoms, and another division would give other shares.", "zero_of_the_shifts": "The blank only adds HfO₂ to HfO₂, which should shift nothing, yet its vacuum step lies 0.21 ± 0.05 V from that of the stack with no layer, for an unknown cause. So the zero of these shifts is unsure by about that much, and those from the blank were mostly more negative than the measured ones. This layer's mean shift is negative from the blank and positive from the stack with no layer, so the calculation doesn't show which way it moves a threshold.", "threshold_shift_of_all_cells_V": {"mean": -0.152, "standard_error": 0.062, "cells": 127, "mean_from_the_stack_with_no_layer": 0.06}, "r2SCAN": {"vacuum_step_hafnia_less_silica_eV": -1.198, "slab_gap_eV": 3.384, "highest_filled_state_shares": {"Si": 0.0, "O": 0.94, "Hf": 0.05, "In": 0.01}, "lowest_empty_state_shares": {"Si": 0.04, "O": 0.56, "Hf": 0.05, "In": 0.34}, "threshold_shift_V": -0.495, "largest_force_left_eV_per_angstrom": 0.11, "dopants": {"In": {"effective_coordination_number": 4.21, "oxygen_bond_angstrom": 2.072, "share_of_its_oxygens_on_Si": 0.53, "share_of_its_oxygens_on_Hf": 0.73}}, "Si_O_Si_bridges": 42, "oxygens_on_one_Si": 12, "O_O_bonds": 0}, "structure_from_the_learned_potentials": {"cell_angstrom": [10.5, 10.5, 28.0], "elements": "Si Si O O O Si O Si Si O O Si O O Si O O O O O O Si O O Si Si Si Si O O O Si O O O O Si O Si O O O O O Si O O O Si O O Si O Si O O Si O O O Si O Si O O O O O Si O Si O Hf O Hf O O O O O O O O O Hf Hf Hf Hf O O O O O O O Hf Hf Hf O O O O O Hf Hf O O O O Hf O Hf O O O Hf O Hf Hf O Hf O O Hf O O O O Hf Hf Hf O Hf O O O O O Hf O Hf O O O O In O O O O In O In In", "tags": "1101001110111000010010110100001001100010000000110111110001011111001110111111111111212121212221121122212222212222121221221212122121211121211112221111111111", "positions_angstrom": [[9.543, 8.254, 13.072], [5.725, 7.541, 9.705], [6.332, 1.3, 5.394], [2.727, 5.485, 12.897], [5.314, 8.679, 8.601], [4.929, 1.329, 6.248], [4.606, 2.189, 11.269], [7.819, 3.433, 10.673], [3.173, 0.996, 14.113], [9.841, 3.925, 7.121], [6.519, 3.863, 11.648], [9.688, 0.307, 12.205], [1.586, 3.343, 11.613], [1.359, 10.039, 5.64], [8.41, 9.022, 7.588], [3.289, 8.158, 5.821], [5.456, 6.79, 6.617], [9.092, 3.613, 11.655], [3.045, 9.826, 7.833], [9.927, 9.384, 7.159], [4.5, 6.607, 10.222], [8.284, 3.799, 7.582], [2.318, 1.271, 10.328], [0.054, 9.495, 12.615], [10.483, 0.13, 6.286], [6.912, 5.234, 14.533], [7.74, 1.018, 6.168], [6.879, 6.454, 7.312], [4.402, 2.863, 6.328], [0.426, 1.409, 7.156], [10.426, 1.301, 11.198], [3.821, 6.833, 6.6], [3.861, 0.31, 5.557], [6.362, 1.422, 13.144], [0.207, 5.38, 12.297], [8.003, 7.577, 6.983], [0.567, 2.962, 7.547], [3.082, 6.84, 8.078], [1.055, 2.252, 10.542], [7.867, 2.301, 7.155], [8.279, 9.181, 9.18], [9.19, 0.723, 5.414], [6.716, 6.516, 8.931], [3.444, 5.372, 5.973], [4.472, 10.071, 8.607], [1.948, 3.514, 6.973], [4.101, 3.259, 17.089], [4.35, 10.312, 10.193], [2.856, 9.693, 6.203], [8.074, 5.243, 13.404], [7.256, 1.89, 10.601], [3.412, 5.81, 9.294], [6.515, 8.278, 10.909], [9.482, 4.504, 12.976], [8.104, 3.951, 9.174], [0.556, 2.949, 9.165], [3.469, 4.04, 6.923], [2.564, 5.758, 18.457], [7.447, 10.14, 6.95], [7.713, 2.78, 16.875], [6.138, 2.235, 11.775], [3.523, 0.309, 12.662], [1.689, 4.96, 11.76], [10.192, 7.165, 14.031], [3.98, 4.497, 8.428], [5.157, 0.792, 7.781], [2.155, 5.5, 10.276], [8.304, 10.246, 11.533], [3.648, 0.895, 11.156], [7.414, 4.981, 6.887], [8.05, 8.832, 10.762], [8.982, 7.762, 11.573], [7.532, 6.959, 18.455], [5.649, 6.231, 14.129], [7.651, 1.384, 18.358], [5.52, 5.826, 17.885], [9.275, 0.352, 18.672], [9.995, 3.75, 14.345], [9.21, 1.045, 13.605], [1.177, 8.013, 16.638], [7.672, 5.263, 15.973], [0.316, 5.427, 17.319], [2.367, 9.758, 22.598], [5.851, 8.193, 18.962], [2.365, 3.074, 21.072], [2.18, 4.213, 17.305], [5.864, 8.323, 21.078], [7.382, 0.103, 14.32], [4.115, 6.92, 20.592], [2.538, 0.434, 17.946], [9.366, 9.754, 22.602], [7.615, 9.442, 20.785], [2.364, 1.698, 22.544], [8.316, 8.934, 13.879], [8.029, 5.049, 18.365], [4.117, 0.409, 22.169], [2.099, 9.827, 16.175], [9.234, 4.154, 17.113], [2.365, 6.948, 22.547], [0.615, 9.441, 20.782], [0.618, 6.92, 20.591], [7.393, 8.05, 16.86], [0.615, 4.191, 20.779], [5.865, 3.075, 21.072], [7.616, 0.407, 22.171], [2.363, 4.506, 22.599], [7.614, 6.922, 20.591], [2.378, 8.237, 19.008], [4.114, 1.67, 20.588], [7.616, 5.658, 22.171], [0.618, 1.67, 20.586], [9.366, 3.074, 21.072], [9.394, 7.746, 18.889], [5.867, 4.503, 22.601], [5.939, 2.901, 18.89], [4.115, 5.658, 22.173], [7.617, 1.67, 20.588], [6.026, 9.398, 16.907], [0.616, 5.657, 22.17], [9.366, 6.945, 22.545], [0.465, 1.36, 18.353], [4.116, 4.192, 20.784], [2.685, 5.249, 15.615], [9.366, 8.324, 21.076], [0.374, 0.35, 16.555], [4.118, 9.444, 20.781], [9.365, 1.694, 22.541], [5.714, 0.426, 18.277], [2.366, 8.324, 21.075], [4.062, 1.683, 18.456], [0.616, 0.409, 22.168], [2.657, 8.399, 14.474], [4.072, 7.157, 18.464], [9.466, 2.88, 18.812], [5.865, 9.752, 22.606], [4.221, 8.318, 16.781], [9.366, 4.504, 22.599], [2.284, 2.845, 18.923], [6.095, 4.073, 17.171], [7.428, 0.337, 16.312], [0.76, 7.124, 18.385], [5.866, 1.692, 22.539], [7.616, 4.192, 20.782], [5.863, 6.943, 22.547], [5.885, 9.374, 14.831], [3.988, 4.413, 14.153], [0.574, 2.902, 16.794], [3.158, 2.586, 14.069], [1.621, 0.513, 14.399], [5.881, 3.956, 14.961], [4.573, 7.898, 14.553], [3.815, 0.339, 15.46], [1.46, 6.753, 14.822], [0.153, 1.836, 14.939]]}, "structure_after_r2SCAN": {"cell_angstrom": [10.5, 10.5, 28.0], "elements": "Si Si O O O Si O Si Si O O Si O O Si O O O O O O Si O O Si Si Si Si O O O Si O O O O Si O Si O O O O O Si O O O Si O O Si O Si O O Si O O O Si O Si O O O O O Si O Si O Hf O Hf O O O O O O O O O Hf Hf Hf Hf O O O O O O O Hf Hf Hf O O O O O Hf Hf O O O O Hf O Hf O O O Hf O Hf Hf O Hf O O Hf O O O O Hf Hf Hf O Hf O O O O O Hf O Hf O O O O In O O O O In O In In", "tags": "1101001110111000010010110100001001100010000000110111110001011111001110111111111111212121212221121122212222212222121221221212122121211121211112221111111111", "positions_angstrom": [[9.446, 8.338, 13.024], [5.706, 7.53, 9.699], [6.332, 1.3, 5.394], [2.5, 5.698, 12.725], [5.314, 8.679, 8.601], [4.929, 1.329, 6.248], [4.539, 2.308, 11.084], [7.768, 3.476, 10.649], [3.262, 1.331, 13.994], [9.841, 3.925, 7.121], [6.432, 3.997, 11.502], [9.641, 0.356, 12.119], [1.423, 3.412, 11.63], [1.359, 10.039, 5.64], [8.41, 9.022, 7.588], [3.289, 8.158, 5.821], [5.456, 6.79, 6.617], [9.004, 3.634, 11.667], [3.045, 9.826, 7.833], [9.927, 9.384, 7.159], [4.481, 6.591, 10.216], [8.284, 3.799, 7.582], [2.271, 1.296, 10.375], [-0.005, 9.556, 12.574], [10.483, 0.13, 6.286], [6.807, 5.632, 14.148], [7.74, 1.018, 6.168], [6.879, 6.454, 7.312], [4.402, 2.863, 6.328], [0.426, 1.409, 7.156], [10.337, 1.305, 11.054], [3.821, 6.833, 6.6], [3.861, 0.31, 5.557], [6.28, 1.67, 13.079], [0.038, 5.553, 11.968], [8.003, 7.577, 6.983], [0.567, 2.962, 7.547], [3.082, 6.84, 8.078], [1.011, 2.277, 10.544], [7.867, 2.301, 7.155], [8.279, 9.181, 9.18], [9.19, 0.723, 5.414], [6.716, 6.516, 8.931], [3.444, 5.372, 5.973], [4.472, 10.071, 8.607], [1.948, 3.514, 6.973], [4.027, 3.678, 16.708], [4.327, 10.34, 10.184], [2.856, 9.693, 6.203], [7.953, 5.588, 13.012], [7.181, 1.953, 10.577], [3.406, 5.801, 9.269], [6.454, 8.314, 10.901], [9.348, 4.776, 12.787], [8.104, 3.951, 9.174], [0.556, 2.949, 9.165], [3.469, 4.04, 6.923], [2.432, 6.154, 18.164], [7.447, 10.14, 6.95], [7.642, 3.179, 16.462], [6.03, 2.39, 11.679], [3.664, 0.466, 12.646], [1.531, 5.046, 11.604], [10.097, 7.172, 13.891], [3.98, 4.497, 8.428], [5.157, 0.792, 7.781], [2.092, 5.462, 10.134], [8.21, 10.311, 11.512], [3.651, 0.966, 11.111], [7.414, 4.981, 6.887], [7.977, 8.886, 10.742], [8.919, 7.838, 11.533], [7.426, 7.366, 18.041], [5.537, 6.599, 13.722], [7.569, 1.815, 17.982], [5.426, 6.248, 17.509], [9.187, 0.794, 18.352], [9.8, 4.104, 14.227], [9.209, 1.211, 13.455], [1.051, 8.395, 16.267], [7.588, 5.718, 15.562], [0.257, 5.817, 16.897], [2.265, 10.239, 22.181], [5.714, 8.637, 18.554], [2.263, 3.555, 20.656], [2.11, 4.626, 16.969], [5.762, 8.804, 20.662], [7.374, 0.318, 14.133], [4.013, 7.401, 20.176], [2.402, 0.845, 17.715], [9.264, 10.235, 22.186], [7.513, 9.923, 20.369], [2.262, 2.179, 22.128], [8.269, 9.058, 13.846], [7.942, 5.459, 17.892], [4.015, 0.89, 21.753], [2.033, 10.171, 15.977], [9.171, 4.554, 16.614], [2.263, 7.429, 22.131], [0.513, 9.922, 20.366], [0.516, 7.402, 20.175], [7.202, 8.466, 16.477], [0.513, 4.672, 20.363], [5.763, 3.556, 20.656], [7.514, 0.888, 21.754], [2.261, 4.988, 22.182], [7.512, 7.403, 20.175], [2.256, 8.667, 18.578], [4.012, 2.152, 20.172], [7.514, 6.139, 21.755], [0.516, 2.151, 20.17], [9.264, 3.555, 20.656], [9.282, 8.161, 18.467], [5.765, 4.984, 22.185], [5.861, 3.349, 18.492], [4.013, 6.139, 21.757], [7.515, 2.151, 20.171], [5.824, 9.812, 16.627], [0.514, 6.138, 21.754], [9.264, 7.426, 22.129], [0.375, 1.786, 18.02], [4.014, 4.673, 20.368], [2.779, 5.714, 15.374], [9.264, 8.805, 20.66], [0.297, 0.689, 16.262], [4.016, 9.925, 20.364], [9.263, 2.175, 22.124], [5.614, 0.863, 17.978], [2.264, 8.805, 20.659], [3.976, 2.099, 18.041], [0.514, 0.89, 21.752], [2.568, 8.781, 14.142], [3.949, 7.526, 18.084], [9.388, 3.33, 18.386], [5.763, 10.233, 22.19], [4.042, 8.708, 16.424], [9.264, 4.986, 22.183], [2.212, 3.291, 18.543], [6.055, 4.504, 16.797], [7.332, 0.682, 16.073], [0.64, 7.502, 18.005], [5.764, 2.173, 22.123], [7.514, 4.673, 20.366], [5.761, 7.424, 22.131], [5.758, 9.75, 14.522], [3.947, 4.774, 13.888], [0.553, 3.283, 16.426], [3.266, 2.898, 13.766], [1.685, 0.892, 14.195], [5.838, 4.34, 14.611], [4.479, 8.274, 14.184], [3.824, 0.774, 15.428], [1.458, 7.096, 14.541], [0.135, 2.159, 14.655]]}, "run_times": ["melt and quench of 2 cells with the learned potential PET-MAD, 64 runs (154 atoms): 1,990 to 5,156 s each on 4 vCPUs (AMD EPYC, Intel Xeon).", "r²SCAN relaxation, 127 runs (154 atoms): 94 to 569 s each on 16 vCPUs (AMD EPYC, Intel Xeon).", "HSE06 single point, 4 runs (154 atoms): 332 to 412 s each on 16 vCPUs (AMD EPYC)."]}